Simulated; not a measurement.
{"material": "amorphous SiO₂/largely crystalline HfO₂ with an oxide layer of 75% Ga and 25% Y", "family": "dipole layers between amorphous silica and largely crystalline hafnia", "design": {"dopant": "Ga", "codopant": "Y", "share": 25}, "added_cations_1e14_per_cm2": {"Ga": 5.44, "Y": 1.81}, "method": "Learned potentials made this structure. NEP89 quenched the two films, and PET-MAD relaxed them, and then, with every mass set to 25 u, melted the middle of the stack at 5000 K, held it at 3200 K for 4.5 ps, cooled it to 1400 K in 9 ps and then to 100 K, and relaxed it. r²SCAN at 500 eV (PAW, Γ point, dipole correction) then relaxed it for up to 12 steps, towards 0.12 eV/Å. Atoms tagged 0 stayed where the potentials put them, and those tagged 2 moved as one body. The undoped stacks' and crystalline oxides' values were calculated beforehand in the DFT code, with the same PAW files. A threshold shift is the vacuum step of a blank, which is the same stack with a layer of HfO₂, less this stack's.", "check_against_measurements": "This method missed its check: for six elements, differences between mean shifts were 0.32 V off, where 0.25 was allowed and predicting no change gives 0.44. That supports a large change's direction, and not its size. The other quantities are unchecked. No measured shift was compared for Ga. Measured with Y alone, in other stacks: −0.14 V for 0.1 nm of its oxide, and −0.22 V for 0.7 nm (Zheng et al., IEEE Transactions on Electron Devices, 2022).", "limits": "There is no silicon channel, gate metal or fixed charge, and the layer was put at the interface by hand. The potentials have no explicit long-range electrostatics. PET-MAD's energies favour large dipoles more than r²SCAN's do, so it probably exaggerates differences between layers. The slab's free faces can set its gap. The melt's height is fixed by an assumed volume for each oxide, which the added thickness mostly repeats.", "note": "This is one small glass. Its step scatters from glass to glass by 0.6 to 1.2 V, depending on the layer, so only the mean of many is a prediction. A state's shares are as the DFT code divides it among the atoms, and another division would give other shares.", "zero_of_the_shifts": "The blank only adds HfO₂ to HfO₂, which should shift nothing, yet its vacuum step lies 0.26 ± 0.05 V from that of the stack with no layer, for an unknown cause. So the zero of these shifts is unsure by about that much, and those from the blank were mostly more negative than the measured ones. This layer's mean shift is negative from the blank and positive from the stack with no layer, so the calculation doesn't show which way it moves a threshold.", "threshold_shift_of_all_cells_V": {"mean": -0.03, "standard_error": 0.063, "cells": 128, "mean_from_the_stack_with_no_layer": 0.234}, "r2SCAN": {"vacuum_step_hafnia_less_silica_eV": -1.349, "slab_gap_eV": 4.228, "highest_filled_state_shares": {"O": 0.94, "Si": 0.02, "Hf": 0.02, "Ga": 0.0, "Y": 0.01}, "lowest_empty_state_shares": {"O": 0.47, "Si": 0.0, "Hf": 0.5, "Ga": 0.03, "Y": 0.0}, "threshold_shift_V": -0.27, "largest_force_left_eV_per_angstrom": 0.074, "dopants": {"Ga": {"effective_coordination_number": 3.99, "oxygen_bond_angstrom": 1.852, "share_of_its_oxygens_on_Si": 0.41, "share_of_its_oxygens_on_Hf": 0.64}, "Y": {"effective_coordination_number": 4.97, "oxygen_bond_angstrom": 2.264, "share_of_its_oxygens_on_Si": 0.36, "share_of_its_oxygens_on_Hf": 0.73}}, "Si_O_Si_bridges": 41, "oxygens_on_one_Si": 14, "O_O_bonds": 0}, "structure_from_the_learned_potentials": {"cell_angstrom": [10.5, 10.5, 29.0], "elements": "O O O O O O Si Si O Si Si O Si Si O O O Si O O O O O Si O Si O O O O O O Si O O Si Si Si O Si O O O O Si O O O Si O O Si Si Si O Si O O O Si O Si O O O Si O O O Si O O O Hf O Hf O O Hf O O O O O Hf Hf O O O O O O Hf O Hf O O O O Hf O O O O O O Hf Hf Hf Hf O O Hf O O O Hf Hf O O O Hf O O O Hf Hf Hf O Hf O O O Hf Hf O O Hf O O O O O Hf O O Ga Y O O O O Ga O Ga Y O Ga Ga O O Ga O O", "tags": "01001011010111000000111110000110010111011001010100001110001000111111111121122112221212221211211211112221111212112222212221212222212112111211211111111111111111111111", "positions_angstrom": [[6.141, 8.973, 7.519], [8.796, 2.398, 13.108], [9.391, 1.949, 9.279], [10.166, 5.298, 6.473], [1.083, 7.717, 10.05], [6.963, 2.756, 8.632], [8.304, 3.224, 9.405], [0.589, 0.376, 14.988], [1.742, 6.793, 5.701], [4.04, 9.533, 10.886], [8.683, 5.002, 7.079], [5.097, 1.776, 15.814], [8.645, 3.89, 12.433], [9.666, 1.194, 12.423], [5.403, 3.307, 6.674], [3.148, 7.397, 7.878], [1.824, 9.548, 8.202], [3.17, 6.574, 6.473], [3.683, 3.306, 8.652], [4.172, 9.455, 9.268], [3.449, 0.378, 11.495], [7.732, 4.954, 13.269], [3.265, 6.069, 10.095], [2.581, 2.915, 9.705], [5.713, 7.269, 10.132], [0.199, 6.823, 6.223], [8.494, 9.266, 6.795], [4.538, 7.1, 5.745], [6.724, 8.22, 5.224], [3.383, 2.92, 11.091], [5.519, 1.716, 12.361], [7.877, 6.436, 6.858], [0.592, 8.653, 8.789], [1.112, 3.693, 9.794], [10.077, 9.801, 9.272], [8.669, 9.902, 10.109], [2.279, 7.044, 10.928], [6.561, 8.092, 11.195], [7.638, 0.006, 9.033], [0.387, 5.787, 13.022], [3.022, 5.042, 15.566], [3.407, 5.007, 6.725], [8.854, 4.558, 8.652], [3.226, 8.267, 11.479], [5.357, 8.448, 6.162], [10.136, 4.532, 12.306], [4.016, 9.436, 6.504], [3.532, 10.417, 20.035], [8.147, 7.855, 6.013], [7.968, 3.675, 6.394], [6.979, 1.038, 6.686], [7.304, 10.127, 7.507], [3.901, 1.826, 12.152], [4.899, 5.839, 10.096], [7.614, 1.363, 16.346], [4.506, 4.257, 7.64], [0.11, 7.644, 7.625], [5.345, 5.358, 8.554], [8.025, 8.482, 10.629], [3.329, 9.028, 7.952], [9.567, 7.525, 5.245], [6.842, 2.643, 7.022], [8.063, 3.606, 10.942], [6.223, 9.73, 16.308], [0.286, 1.827, 11.464], [6.109, 0.86, 16.671], [5.222, 5.095, 11.469], [3.166, 2.223, 13.528], [6.651, 7.358, 12.643], [0.396, 2.185, 9.9], [2.115, 10.498, 15.173], [8.726, 0.28, 11.46], [10.366, 3.531, 23.774], [1.337, 3.931, 16.003], [10.325, 4.855, 20.131], [10.364, 10.222, 22.249], [5.115, 9.104, 21.962], [7.051, 5.007, 20.179], [8.141, 9.333, 15.673], [5.114, 6.382, 21.762], [5.115, 3.852, 21.952], [6.863, 3.532, 23.772], [2.823, 2.637, 16.355], [8.614, 9.107, 21.956], [5.168, 5.612, 19.442], [6.864, 4.97, 22.243], [10.367, 6.338, 23.714], [10.362, 1.088, 23.726], [0.921, 7.667, 16.687], [1.614, 9.102, 21.957], [9.164, 0.124, 17.928], [3.086, 2.444, 19.639], [1.614, 7.63, 23.346], [1.699, 10.233, 18.188], [4.893, 1.819, 19.717], [8.616, 3.857, 21.96], [10.384, 10.422, 20.177], [10.408, 7.568, 19.403], [0.572, 5.345, 14.602], [2.912, 6.825, 16.658], [5.122, 1.131, 21.765], [8.615, 6.384, 21.76], [3.362, 8.778, 23.776], [5.462, 0.844, 18.139], [9.789, 4.022, 16.552], [4.429, 5.787, 17.584], [4.507, 3.884, 16.618], [1.615, 2.383, 23.351], [8.173, 7.144, 19.372], [5.114, 7.631, 23.349], [3.772, 8.753, 16.958], [5.286, 3.589, 18.642], [10.367, 4.968, 22.243], [3.365, 6.335, 23.718], [1.619, 6.379, 21.76], [10.363, 8.779, 23.773], [3.364, 10.216, 22.248], [0.076, 9.021, 17.963], [6.864, 6.338, 23.717], [6.865, 8.78, 23.775], [8.616, 1.136, 21.765], [1.57, 1.195, 19.592], [1.616, 3.85, 21.956], [0.292, 2.223, 18.535], [3.366, 3.529, 23.773], [3.366, 4.968, 22.243], [8.614, 7.634, 23.345], [5.116, 2.384, 23.347], [3.367, 1.087, 23.717], [8.585, 0.809, 19.708], [1.611, 1.13, 21.768], [1.464, 5.276, 17.615], [6.915, 10.5, 20.173], [6.865, 10.222, 22.25], [9.378, 2.149, 17.061], [8.181, 7.393, 15.128], [8.524, 5.622, 18.217], [8.615, 2.384, 23.352], [3.286, 5.243, 20.148], [8.22, 2.62, 18.895], [6.869, 1.089, 23.725], [4.29, 7.223, 14.951], [4.572, 10.241, 14.173], [1.456, 6.078, 19.564], [7.525, 9.986, 13.927], [1.78, 1.495, 9.341], [3.273, 9.262, 18.632], [5.24, 5.586, 13.585], [10.118, 9.831, 15.801], [2.65, 7.531, 18.831], [5.633, 9.46, 11.499], [5.694, 4.389, 15.237], [8.672, 4.267, 19.506], [0.3, 1.894, 15.589], [6.06, 0.179, 13.134], [9.666, 6.257, 16.429], [8.653, 8.145, 17.584], [8.216, 6.768, 13.39], [4.708, 8.92, 15.394], [6.25, 7.326, 19.244], [1.745, 6.207, 12.225], [3.456, 1.242, 15.022], [9.91, 7.074, 12.94], [10.463, 0.322, 13.499]]}, "structure_after_r2SCAN": {"cell_angstrom": [10.5, 10.5, 29.0], "elements": "O O O O O O Si Si O Si Si O Si Si O O O Si O O O O O Si O Si O O O O O O Si O O Si Si Si O Si O O O O Si O O O Si O O Si Si Si O Si O O O Si O Si O O O Si O O O Si O O O Hf O Hf O O Hf O O O O O Hf Hf O O O O O O Hf O Hf O O O O Hf O O O O O O Hf Hf Hf Hf O O Hf O O O Hf Hf O O O Hf O O O Hf Hf Hf O Hf O O O Hf Hf O O Hf O O O O O Hf O O Ga Y O O O O Ga O Ga Y O Ga Ga O O Ga O O", "tags": "01001011010111000000111110000110010111011001010100001110001000111111111121122112221212221211211211112221111212112222212221212222212112111211211111111111111111111111", "positions_angstrom": [[6.141, 8.973, 7.519], [8.849, 2.349, 13.112], [9.391, 1.949, 9.279], [10.166, 5.298, 6.473], [1.097, 7.71, 10.042], [6.963, 2.756, 8.632], [8.307, 3.217, 9.399], [0.615, 0.112, 14.883], [1.742, 6.793, 5.701], [4.063, 9.491, 10.884], [8.683, 5.002, 7.079], [5.109, 1.555, 15.723], [8.676, 3.826, 12.408], [9.678, 1.128, 12.4], [5.403, 3.307, 6.674], [3.148, 7.397, 7.878], [1.824, 9.548, 8.202], [3.17, 6.574, 6.473], [3.683, 3.306, 8.652], [4.172, 9.455, 9.268], [3.454, 0.328, 11.482], [7.784, 4.896, 13.254], [3.274, 6.042, 10.071], [2.593, 2.893, 9.713], [5.709, 7.254, 10.107], [0.199, 6.823, 6.223], [8.494, 9.266, 6.795], [4.538, 7.1, 5.745], [6.724, 8.22, 5.224], [3.402, 2.866, 11.098], [5.526, 1.648, 12.391], [7.877, 6.436, 6.858], [0.592, 8.653, 8.789], [1.13, 3.678, 9.812], [10.077, 9.801, 9.272], [8.664, 9.883, 10.097], [2.292, 7.017, 10.908], [6.579, 8.057, 11.163], [7.638, 0.006, 9.033], [0.418, 5.7, 12.96], [3.072, 4.773, 15.426], [3.407, 5.007, 6.725], [8.854, 4.558, 8.652], [3.25, 8.224, 11.468], [5.357, 8.448, 6.162], [10.145, 4.487, 12.196], [4.016, 9.436, 6.504], [3.518, 10.118, 19.913], [8.147, 7.855, 6.013], [7.968, 3.675, 6.394], [6.979, 1.038, 6.686], [7.304, 10.127, 7.507], [3.912, 1.757, 12.15], [4.904, 5.823, 10.084], [7.592, 1.133, 16.282], [4.506, 4.257, 7.64], [0.11, 7.644, 7.625], [5.345, 5.358, 8.554], [8.044, 8.447, 10.59], [3.329, 9.028, 7.952], [9.567, 7.525, 5.245], [6.842, 2.643, 7.022], [8.042, 3.55, 10.941], [6.201, 9.499, 16.228], [0.292, 1.776, 11.446], [6.085, 0.62, 16.59], [5.26, 5.035, 11.417], [3.15, 2.107, 13.526], [6.681, 7.289, 12.586], [0.406, 2.175, 9.893], [2.148, 10.246, 15.019], [8.689, 0.269, 11.44], [10.384, 3.194, 23.623], [1.383, 3.679, 15.859], [10.348, 4.539, 19.985], [10.382, 9.885, 22.098], [5.132, 8.767, 21.81], [7.062, 4.672, 20.039], [8.166, 9.178, 15.673], [5.132, 6.045, 21.611], [5.133, 3.515, 21.801], [6.88, 3.196, 23.62], [2.835, 2.381, 16.303], [8.632, 8.77, 21.805], [5.19, 5.343, 19.315], [6.882, 4.634, 22.091], [10.385, 6.001, 23.563], [10.38, 0.752, 23.575], [0.931, 7.369, 16.59], [1.631, 8.765, 21.806], [9.134, -0.187, 17.727], [3.067, 2.158, 19.549], [1.631, 7.293, 23.195], [1.729, 9.96, 18.028], [4.877, 1.589, 19.611], [8.633, 3.52, 21.809], [10.396, 10.064, 20.002], [10.445, 7.258, 19.295], [0.602, 5.167, 14.507], [2.94, 6.559, 16.53], [5.14, 0.794, 21.614], [8.632, 6.047, 21.608], [3.379, 8.441, 23.625], [5.412, 0.583, 18.046], [9.844, 3.767, 16.44], [4.457, 5.541, 17.461], [4.539, 3.642, 16.501], [1.632, 2.046, 23.2], [8.224, 6.853, 19.261], [5.132, 7.294, 23.198], [3.78, 8.477, 16.82], [5.28, 3.323, 18.523], [10.384, 4.632, 22.092], [3.383, 5.998, 23.567], [1.637, 6.042, 21.609], [10.38, 8.442, 23.622], [3.382, 9.879, 22.097], [0.11, 8.728, 17.863], [6.881, 6.002, 23.566], [6.882, 8.443, 23.624], [8.633, 0.8, 21.614], [1.575, 0.881, 19.462], [1.634, 3.513, 21.805], [0.211, 1.884, 18.49], [3.383, 3.192, 23.622], [3.383, 4.631, 22.092], [8.631, 7.297, 23.193], [5.134, 2.047, 23.196], [3.385, 0.75, 23.566], [8.606, 0.494, 19.541], [1.628, 0.793, 21.617], [1.533, 4.981, 17.487], [6.973, 10.135, 20.019], [6.882, 9.885, 22.099], [9.373, 1.919, 16.943], [8.16, 7.248, 15.075], [8.55, 5.331, 18.09], [8.633, 2.047, 23.2], [3.308, 4.943, 20.006], [8.19, 2.318, 18.78], [6.887, 0.752, 23.574], [4.305, 6.989, 14.819], [4.6, 10.06, 14.087], [1.484, 5.772, 19.417], [7.564, 9.875, 13.92], [1.787, 1.483, 9.33], [3.301, 8.984, 18.492], [5.332, 5.397, 13.547], [10.176, 9.527, 15.66], [2.671, 7.252, 18.706], [5.662, 9.423, 11.472], [5.78, 4.159, 15.178], [8.687, 3.967, 19.362], [0.334, 1.607, 15.539], [6.107, 0.104, 13.134], [9.647, 6.004, 16.28], [8.691, 7.866, 17.51], [8.253, 6.729, 13.317], [4.715, 8.691, 15.259], [6.303, 7.03, 19.142], [1.77, 6.149, 12.184], [3.451, 1.024, 14.956], [9.966, 7.007, 12.938], [10.47, 0.171, 13.402]]}, "run_times": ["melt and quench of 2 cells with the learned potential PET-MAD, 64 runs (164 atoms): 2,656 to 9,174 s each on 4 vCPUs (AMD EPYC, Intel Xeon).", "r²SCAN relaxation, 128 runs (164 atoms): 116 to 869 s each on 16 vCPUs (AMD EPYC, Intel Xeon).", "HSE06 single point, 4 runs (164 atoms): 796 to 1,583 s each on 16 vCPUs (Intel Xeon)."]}